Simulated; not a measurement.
{"formula": "Nb2Ru5CuB2", "space_group": "P4/mbm", "property": "orbital make-up of the electronic states", "method": {"name": "r²SCAN, with Löwdin's projections of the states", "program": "our DFT code", "known_error": "In our tests on 61 crystals, our DFT code and VASP agreed within 0.05 eV on a centre and 1 point on a share nine times in ten, but another choice of orbitals often changes a share by 10 to 60% of itself, and typically moves a centre by 0.1 eV, or by 0.3 for an early metal's d and 0.7 for a metal's p."}, "notes": ["Our DFT code projects the states on free atoms' orbitals, made orthogonal by Löwdin's method, and our own script averages over energy, so counts and shares are approximate.", "A shell's centre is the mean energy of the middle 80% of its filled states, over all its element's atoms, and its marks are the means around their 10% and 90% points. Its count includes its share of the bonds, so a formally empty shell has one too.", "Energies are from the Fermi level, and states are counted down to −12 eV, or −17 for Nb 4d and B 2p. A shell may have gaps between its marks, so its centre is a mean and needn't be a level. Weight in a distant band can pull a mark far out, and the centre too.", "Densities of states are of both spins, and are converged to about 5%, except beside narrow peaks and in dips. Those at the Fermi level are averaged over about 0.1 eV, so beside a steep edge they take in its tail.", "The rest of the states lies in shells that aren't named, such as most elements' outer s, or in no orbital, as between the atoms. Most metals' empty p shells aren't projected on, so their neighbours' counts and shares take in part of that weight."], "structure": {"cell": {"a": 9.176, "c": 2.999}, "sites": [["Nb", "4g", 0.1765, 0.6765, 0], ["Ru", "2c", 0, 0.5, 0.5], ["Ru", "8j", 0.0736, 0.2134, 0.5], ["Cu", "2a", 0, 0, 0], ["B", "4g", 0.3742, 0.8742, 0]], "relaxed_in": "r²SCAN", "starting_structure": "a calculated one from the Alexandria database"}, "values": {"filled_shells": {"Nb 4d": {"electrons_per_atom": 3.9, "centre_eV": -2.98, "lower_mark_eV": -5.6, "upper_mark_eV": -0.7}, "Ru 4d": {"electrons_per_atom": 7.2, "centre_eV": -2.98, "lower_mark_eV": -5.7, "upper_mark_eV": -0.7}, "Cu 3d": {"electrons_per_atom": 9.6, "centre_eV": -3.03, "lower_mark_eV": -4.3, "upper_mark_eV": -1.3}, "B 2p": {"electrons_per_atom": 2.4, "centre_eV": -4.49, "lower_mark_eV": -6.4, "upper_mark_eV": -1.5}}, "states_at_the_fermi_level_per_eV_per_atom": 0.66, "mean_states_per_eV_per_atom_in_ranges_from_the_fermi_level": {"−1.5 to 0 eV": 0.86, "−0.3 to 0 eV": 0.75, "0 to 0.3 eV": 0.62, "0 to 1.5 eV": 0.58}, "shares_at_the_fermi_level_percent": {"Ru 4d": 63, "Nb 4d": 17, "Cu 3d": 10, "B 2p": 3, "the rest": 6}, "states_at_the_fermi_level_per_eV_per_atom_of_its_element": {"Nb 4d": 0.57, "Ru 4d": 0.83, "Cu 3d": 0.66, "B 2p": 0.1}}, "ground_state": {"method": "r²SCAN", "program": "our DFT code", "energy_above_hull_meV_per_atom": 26, "magnetic_order": "none"}, "notes_on_the_results": {"notes": ["Within 1.5 eV of the Fermi level the density of states, per eV and atom and averaged over about 0.1 eV, is highest (1.18) at −1.30 eV. Within 1.5 eV of the Fermi level it is lowest (0.31) at +0.95 eV."]}, "run_times": {"this_property": ["Our DFT code, r²SCAN single point with density of states (20 atoms, 192 k-points, 1,078-point k-mesh for the density of states): 56 s on 16 vCPUs (Intel Xeon)."]}}